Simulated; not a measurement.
{"formula": "BaCaAu2Ge2", "space_group": "P-3m1", "property": "plasma frequency and Fermi velocity", "method": {"name": "r²SCAN", "program": "The DFT code and BoltzTraP2 26.3.1", "known_error": "In our tests on 28 metals, its plasma frequencies missed the measured ones by 13% in the median and were mostly too high, most of all in the magnets Fe and FeSn, at 1.7 and 2.6 times the measured."}, "notes": ["BoltzTraP2 interpolated the bands from 415 irreducible k-points. The sums over the Fermi surface are at 300 K, without spin–orbit coupling. The plasma frequency is Drude's, unscreened. All electrons are taken to have one mean free path λ, which isn't calculated. Correlations that make electrons heavier are left out."], "caution": "The crystal's structure or ground state is in some doubt; see the notes after the results.", "structure": {"cell": {"a": 4.596, "c": 7.939}, "sites": [["Ba", "1a", 0, 0, 0], ["Ca", "1b", 0, 0, 0.5], ["Au", "2d", "1/3", "2/3", 0.3071], ["Ge", "2d", "1/3", "2/3", 0.7041]], "relaxed_in": "r²SCAN", "starting_structure": "a calculated one from the Alexandria database"}, "values": {"plasma_frequency_eV": 3.42, "rms_fermi_velocity_1e5_m_per_s": 5.03, "resistivity_times_mean_free_path_1e-16_ohm_m2": 22.5, "lowest_plasma_frequency_eV": 3.01, "highest_plasma_frequency_eV": 3.61, "resistivity_times_mean_free_path_along_best_axis_1e-16_ohm_m2": 20.9, "resistivity_times_mean_free_path_along_worst_axis_1e-16_ohm_m2": 26.3}, "ground_state": {"method": "r²SCAN", "program": "dft", "energy_above_hull_meV_per_atom": 49, "magnetic_order": "none"}, "notes_on_the_results": {"notes": ["The plasma frequency is 3.61 eV in the ab plane and 3.01 along c, with a root mean square of 3.42. On their own k-mesh, these sums have 0.43 states per eV and atom at the Fermi level.", "The resistivity times λ is 20.9 × 10⁻¹⁶ Ω m² in the ab plane and 26.3 along c, with a harmonic mean of 22.5.", "The remaining notes are on the crystal's structure and ground state.", "Started from a learned potential's guess instead, DFT relaxes the crystal into another form, with space group P-3m1 and 24.86 Å³ per atom, which is 7 meV per atom lower, and which the energy above the hull doesn't count."]}, "run_times": {"this_property": ["r²SCAN single point with band energies, 2 runs (6 atoms, 375 k-points): 15 s (bands at 72 k-points) and 22 s (bands at 184 k-points) on 4 vCPUs (AMD EPYC).", "r²SCAN single point with band energies, 3 runs (6 atoms, 375 k-points): from 9 s (bands at 320 k-points) to 11 s (bands at 415 k-points) on 16 vCPUs (AMD EPYC), summing to 31 s.", "BoltzTraP2, band interpolation and Boltzmann transport, 3 runs (6 atoms, 5 bands): from 5 s (72 irreducible k-points) to 6 s (415 irreducible k-points) on 4 vCPUs (AMD EPYC), summing to 17 s.", "Together these used 12 vCPU-minutes."]}}